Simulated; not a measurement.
{"formula": "SnS2", "space_group": "P-3m1", "property": "relaxed structure and ground state", "method": {"name": "LAK", "program": "VASP 6.6.1", "in_general": "The crystal is relaxed with density functional theory in VASP, a plane-wave PAW code, using LAK, a meta-GGA functional, with spin. DFT starts from a learned potential's guess (PET-MAD or PET-OMat) where that lies near the starting structure, and from the starting structure too where the guess goes far. A few collinear magnetic orders are tried wherever a moment survives, and the relaxation keeps the starting symmetry unless such an order lowers it. All this is at 0 K, for perfectly ordered crystals, without zero-point energy, spin–orbit coupling, a Hubbard U or long-range dispersion forces. VASP gives the energies, forces and stresses, and our own optimiser moves the atoms and the cell, with the stress corrected for the finite cutoff."}, "values": {"volume_Å3_per_atom": 24.65, "density_g_per_cm3": 4.11, "formation_energy_eV_per_atom": -0.466, "band_gap_eV": 2.13, "least_direct_gap_eV": 2.51, "magnetic_order": "none"}, "structure": {"cell": {"a": 3.715, "c": 6.187}, "sites": [["Sn", "1a", 0, 0, 0], ["S", "2d", "1/3", "2/3", 0.2348]], "relaxed_in": "LAK", "starting_structure": "a measured one from the Crystallography Open Database", "before_relaxation": {"space_group": "P-3m1", "cell": {"a": 3.646, "c": 5.893}, "sites": [["Sn", "1a", 0, 0, 0], ["S", "2d", "1/3", "2/3", 0.2473]]}}, "measured": ["Measured at 294 K: a = 3.646 Å and c = 5.893 Å (Dalton transactions, 2016; COD 7038079). The relaxed volume is 9.0% larger. In the measured cell, the relaxed fractional coordinates put every atom within 0.08 Å of its measured place."], "notes_on_the_results": {"notes": ["Relaxed SnS₂: space group P-3m1, 3 atoms in the primitive cell, 24.65 Å³ per atom, 4.11 g/cm³", "Neighbours: Sn has 6 S at 2.59 Å [SnS₆ octahedron]. S has 3 Sn at 2.59 Å. The shortest Sn–Sn distance is 3.71 Å.", "The strongest bonds, judged by their lengths, form layers, and the shortest contact between those is S–S at 3.92 Å.", "Formation energy: −0.466 eV per atom, from grey Sn (space group Fd-3m) and orthorhombic S₈ (space group Fddd).", "Magnetism: no moments survive from a start with parallel spins.", "Band gap (LAK): 2.13 eV, indirect, from a point near k = (0.11, 0.11, 0) to a point near k = (0, 0.48, 0.31). The least direct gap is 2.51 eV, at a point near k = (0, 0.48, 0.24). Here k is in the reciprocal axes of the conventional cell."]}, "run_times": {"this_calculation": ["The learned potential PET-MAD, first guess at the structure, which DFT may not use (3 atoms): 9 s on 4 vCPUs (Intel Xeon).", "VASP, LAK single point (3 atoms, 75 k-points, spin-polarised, light settings): 47 s on 4 vCPUs (AMD EPYC).", "The learned potential PET-OMat, finite-difference Hessian to precondition DFT's relaxation, 2 runs (3 atoms): 8 to 15 s each on 4 vCPUs (AMD EPYC).", "VASP, LAK relaxation, 2 runs (3 atoms): 1.7 min (320 k-points, 3 steps) and 2.1 min (75 k-points, 5 steps) on 4 vCPUs (AMD EPYC).", "VASP, LAK single point with band energies, 2 runs (3 atoms, 144 k-points): 74 s (bands at 32 k-points) and 2.0 min (bands at 170 k-points) on 4 vCPUs.", "Together these used 33 vCPU-minutes."]}}